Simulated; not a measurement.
{"formula": "KNaMgTe2", "space_group": "I-4m2", "property": "relaxed structure and formation energy", "method": {"name": "r²SCAN+rVV10", "program": "dft"}, "notes": ["A learned potential took the relaxation's first steps, and DFT finished it. No distortion of lower symmetry was looked for, except any that an order of spins or orbitals brings, so the crystal may be unstable against one.", "The values with spin–orbit coupling rest on a further run, with no atom moved. All the others leave it out.", "The hull is built from a list of measured and predicted phases of these elements, in the same method. Most of those were relaxed by a learned potential and then loosely by DFT, which in a few left the potential's cell as it was.", "The formation energy is relative to bcc K, bcc Na, hcp Mg and trigonal Te.", "Our list of phases has no other structure of this formula, so none was compared.", "The gap in r²SCAN+rVV10 is typically 20 to 30% too narrow, by our tests.", "With spin–orbit coupling a gap in r²SCAN+rVV10 is usually too narrow, so it needn't be nearer the real one than the gap without."], "values": {"formation_energy_eV_per_atom": -1.093, "energy_above_hull_meV_per_atom": 65, "cohesive_energy_eV_per_atom": 2.87, "band_gap_eV": 2.32, "gap_is_direct": false, "least_direct_gap_eV": 2.47, "density_g_per_cm3": 3.42, "volume_Å3_per_atom": 33.21, "magnetic_order": "none", "formation_energy_with_spin_orbit_eV_per_atom": -1.087, "band_gap_with_spin_orbit_eV": 2.2, "least_direct_gap_with_spin_orbit_eV": 2.3, "dimensions_of_bonding": 3, "is_polar": false, "nearest_neighbours_Å": {"Mg–Te": 2.91, "Na–Te": 2.91, "K–Te": 3.9}, "neighbours": {"K": "8 Te at 3.90 Å [KTe₈ cube]", "Na": "4 Te at 2.91 Å [NaTe₄ tetrahedron]", "Mg": "4 Te at 2.91 Å [MgTe₄ tetrahedron]", "Te": "2 Na at 2.91 Å, 2 Mg at 2.91 Å and 4 K at 3.90 Å"}, "shortest_distances_of_other_pairs_Å": {"Na–Mg": 3.31}, "lowest_mixture_of_other_formulas": [{"formula": "K2MgTe2", "space_group": "Ibam", "share_of_atoms": 0.5, "formation_energy_eV_per_atom": -1.231, "structure_is_by_analogy": true}, {"formula": "Na2Mg2Te3", "space_group": "C2/c", "share_of_atoms": 0.35, "formation_energy_eV_per_atom": -1.078, "structure_is_by_analogy": true}, {"formula": "Na2Te", "space_group": "Fm-3m", "share_of_atoms": 0.15, "formation_energy_eV_per_atom": -1.104, "structure_is_from": "the Materials Project"}], "energy_above_that_mixture_meV_per_atom": 65}, "structure": {"cell": {"a": 4.686, "c": 15.121}, "sites": [["K", "2a", 0, 0, 0], ["Na", "2c", 0, 0.5, 0.25], ["Mg", "2d", 0, 0.5, 0.75], ["Te", "4e", 0, 0, 0.364]], "relaxed_in": "r²SCAN+rVV10", "before_relaxation": {"source": "a calculated one from the Alexandria database", "space_group": "I-4m2", "cell": {"a": 4.762, "c": 15.303}, "sites": [["K", "2a", 0, 0, 0], ["Na", "2c", 0, 0.5, 0.25], ["Mg", "2d", 0, 0.5, 0.75], ["Te", "4e", 0, 0, 0.3632]]}}, "notes_on_the_results": {"notes": ["Through its 4 Te, Na shares edges with 4 Mg, and corners with 4 Na (Na–Te–Na 107°). Through its 4 Te, Mg shares edges with 4 Na, and corners with 4 Mg (Mg–Te–Mg 107°). That count leaves out K.", "No moments survive from a start with parallel spins.", "The band gap is indirect, from a point near k = (0.17, 0.17, 0) to Γ. The least direct gap lies at Γ. Here k is in the reciprocal axes of the conventional cell."], "on_the_method": {"known_error": "On compounds with a large volume per atom in our tests, it missed measured formation enthalpies by 0.06 eV per atom and volumes by 1.7% on average. Its competing phases and elements may have used any of our builds. Put on one zero, their energies agreed within 0.13 meV per atom in nine of ten, but about one magnetic run in fifty ended in another state."}}, "run_times": {"relaxation_and_ground_state": ["The learned potential PET-MAD, first guess at the structure, which DFT may not use (5 atoms): 11 s on 4 vCPUs (Intel Xeon).", "r²SCAN+rVV10 single point, 2 runs (5 atoms): 8 s (36 k-points) and 14 s (75 k-points, spin-polarised) on 4 vCPUs (Intel Xeon).", "r²SCAN+rVV10 relaxation, 2 runs (5 atoms): 12 s (75 k-points, 5 steps) and 21 s (243 k-points, 4 steps) on 4 vCPUs (Intel Xeon).", "r²SCAN+rVV10 single point with band energies, 2 runs (5 atoms, 75 k-points): 10 s (bands at 10 k-points) and 20 s (bands at 55 k-points) on 4 vCPUs (Intel Xeon).", "r²SCAN+rVV10+SOC single point with band energies (5 atoms, 36 k-points, bands at 9 k-points): 17 s on 4 vCPUs (Intel Xeon).", "r²SCAN+rVV10+SOC single point with band energies (5 atoms, 36 k-points, with a search for the band edges over many further k-points): 7 s on 16 vCPUs (Intel Xeon).", "Together these used 9.4 vCPU-minutes."]}}